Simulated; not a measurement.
{"series": "Responses to fields and strains: HfO2 with 2n Mo on cation sites and n cation vacancies, in a cell of 32 formula units, stress-free", "what_changes": "the number n", "about": "These values are gathered from the members' own records, and the series may have further members that aren't given here. A pair of members is compared in the methods that have both. The methods disagree on it if two put it in opposite orders, each by more than any stated margin, and it's otherwise too close to tell if one is within that margin. Signs are counted likewise. A percentage is null where the mean size is within the margin. Agreement between methods doesn't show that they're right.", "quantities": [{"quantity": "the polar phase's mean static permittivity", "methods_and_checks": ["DFT, for one domain at 0 K, from structures that the learned potential PET-MAD proposed. Each functional has its own relaxations. Against measurements, the static permittivity of stress-free cells in r²SCAN+rVV10 had errors of −31 to +145% (8 values) in HfO2 and its alloys and −11 to +27% (6 values) in ZrO2 and its alloys."], "members": [{"member": "n = 0 (Hf32O64)", "r²SCAN+rVV10": 20.9, "r²SCAN": 21.6, "PBEsol": 22.3, "LDA": 21.1, "HSE06": 20.8}, {"member": "n = 1 (Hf29Mo2O64)", "r²SCAN+rVV10": 23.2, "r²SCAN": 24.9, "PBEsol": 24.5, "LDA": 22.5, "HSE06": 24.1}, {"member": "n = 2 (Hf26Mo4O64)", "note": "Its own record lists a doubt. In r²SCAN the polar cell would deform if it were wholly free, so its permittivity is only that of a held cell.", "r²SCAN+rVV10": 25.5, "PBEsol": 27.5, "LDA": 24.5, "HSE06": 24.8}]}, {"quantity": "the polar phase's e33, in C/m²", "methods_and_checks": ["DFT, for one domain at 0 K, from structures that the learned potential PET-MAD proposed. Each functional has its own relaxations. Signs are for an axis along the polarisation, as counted from the fluorite structure. This quantity wasn't checked against measurements in HfO2 or ZrO2."], "members": [{"member": "n = 0 (Hf32O64)", "r²SCAN+rVV10": -1.4, "r²SCAN": -1.27, "PBEsol": -1.34, "LDA": -1.47, "HSE06": -1.3}, {"member": "n = 1 (Hf29Mo2O64)", "r²SCAN+rVV10": -1.65, "r²SCAN": -1.92, "PBEsol": -1.5, "LDA": -1.43, "HSE06": -1.9}, {"member": "n = 2 (Hf26Mo4O64)", "note": "Its own record lists a doubt. In r²SCAN the polar cell would deform if it were wholly free.", "r²SCAN+rVV10": -1.87, "PBEsol": -1.87, "LDA": -1.71, "HSE06": -1.05}], "agreement": {"margin": 0.015, "all methods": {"on_each_member's_sign": {"agree": 3, "disagree": 0}, "on_each_pair's_order": {"agree": 0, "disagree": 3}}, "PBEsol against r²SCAN+rVV10": {"on_each_member's_sign": {"agree": 3, "disagree": 0}, "on_each_pair's_order": {"agree": 3, "disagree": 0}, "mean_difference": 0.07, "mean_absolute_difference_as_percent_of_the_mean_size": 4.3, "mean_absolute_difference_in_changes_between_members_as_percent_of_their_mean_size": 31.9}, "LDA against r²SCAN+rVV10": {"on_each_member's_sign": {"agree": 3, "disagree": 0}, "on_each_pair's_order": {"agree": 2, "disagree": 1}, "mean_difference": 0.103, "mean_absolute_difference_as_percent_of_the_mean_size": 9.1, "mean_absolute_difference_in_changes_between_members_as_percent_of_their_mean_size": 61.7}, "HSE06 against r²SCAN+rVV10": {"on_each_member's_sign": {"agree": 3, "disagree": 0}, "on_each_pair's_order": {"agree": 1, "disagree": 2}, "mean_difference": 0.223, "mean_absolute_difference_as_percent_of_the_mean_size": 23.8, "mean_absolute_difference_in_changes_between_members_as_percent_of_their_mean_size": 227.7}, "r²SCAN against r²SCAN+rVV10": {"on_each_member's_sign": {"agree": 2, "disagree": 0}, "on_each_pair's_order": {"agree": 1, "disagree": 0}, "mean_difference": -0.07, "mean_absolute_difference_as_percent_of_the_mean_size": 13.1, "mean_absolute_difference_in_changes_between_members_as_percent_of_their_mean_size": 160.0}}}, {"quantity": "the polar phase's d33 with its plane clamped, in pm/V", "methods_and_checks": ["DFT, for one domain at 0 K, from structures that the learned potential PET-MAD proposed. Each functional has its own relaxations. Signs are for an axis along the polarisation, as counted from the fluorite structure. This quantity wasn't checked against measurements in HfO2 or ZrO2."], "members": [{"member": "n = 0 (Hf32O64)", "r²SCAN+rVV10": -3.42, "r²SCAN": -3.1, "PBEsol": -3.42, "LDA": -3.64, "HSE06": -3.11}, {"member": "n = 1 (Hf29Mo2O64)", "r²SCAN+rVV10": -4.89, "r²SCAN": -6.16, "PBEsol": -4.59, "LDA": -4.07, "HSE06": -6.06}, {"member": "n = 2 (Hf26Mo4O64)", "note": "Its own record lists a doubt. In r²SCAN the polar cell would deform if it were wholly free. The polar phase's softest strain has a modulus of 50 GPa in r²SCAN+rVV10, 41 GPa in PBEsol, 64 GPa in LDA and 35 GPa in HSE06, so the constants d that involve it are uncertain.", "r²SCAN+rVV10": -5.92, "PBEsol": -6.36, "LDA": -5.26, "HSE06": -3.21}], "agreement": {"margin": 0.05, "all methods": {"on_each_member's_sign": {"agree": 3, "disagree": 0}, "on_each_pair's_order": {"agree": 2, "disagree": 1}}, "PBEsol against r²SCAN+rVV10": {"on_each_member's_sign": {"agree": 3, "disagree": 0}, "on_each_pair's_order": {"agree": 3, "disagree": 0}, "mean_difference": -0.0467, "mean_absolute_difference_as_percent_of_the_mean_size": 5.2, "mean_absolute_difference_in_changes_between_members_as_percent_of_their_mean_size": 29.6}, "LDA against r²SCAN+rVV10": {"on_each_member's_sign": {"agree": 3, "disagree": 0}, "on_each_pair's_order": {"agree": 3, "disagree": 0}, "mean_difference": 0.42, "mean_absolute_difference_as_percent_of_the_mean_size": 11.9, "mean_absolute_difference_in_changes_between_members_as_percent_of_their_mean_size": 41.6}, "HSE06 against r²SCAN+rVV10": {"on_each_member's_sign": {"agree": 3, "disagree": 0}, "on_each_pair's_order": {"agree": 2, "disagree": 1}, "mean_difference": 0.617, "mean_absolute_difference_as_percent_of_the_mean_size": 29.4, "mean_absolute_difference_in_changes_between_members_as_percent_of_their_mean_size": 155.2}, "r²SCAN against r²SCAN+rVV10": {"on_each_member's_sign": {"agree": 2, "disagree": 0}, "on_each_pair's_order": {"agree": 1, "disagree": 0}, "mean_difference": -0.475, "mean_absolute_difference_as_percent_of_the_mean_size": 19.1, "mean_absolute_difference_in_changes_between_members_as_percent_of_their_mean_size": 108.2}}}, {"quantity": "the tetragonal phase's mean static permittivity", "methods_and_checks": ["DFT, for one domain at 0 K, from structures that the learned potential PET-MAD proposed. Each functional has its own relaxations. Against measurements, the static permittivity of stress-free cells in r²SCAN+rVV10 had errors of −31 to +145% (8 values) in HfO2 and its alloys and −11 to +27% (6 values) in ZrO2 and its alloys."], "members": [{"member": "n = 0 (Hf32O64)", "r²SCAN+rVV10": 79.6, "r²SCAN": 122.1, "PBEsol": 85.4, "LDA": 56.2, "HSE06": 81.3}, {"member": "n = 1 (Hf29Mo2O64)", "note": "In every method the tetragonal cell has distorted with the cell's own period, and only 41 to 55% of the Hf and Zr that could have eight bonds keep them. That can halve its permittivity.", "r²SCAN+rVV10": 37.5, "r²SCAN": 40.7, "PBEsol": 38.1, "LDA": 40.3, "HSE06": 36.0}, {"member": "n = 2 (Hf26Mo4O64)", "note": "In every method the tetragonal cell has distorted with the cell's own period, and only 38 to 50% of the Hf and Zr that could have eight bonds keep them. That can halve its permittivity. The tetragonal phase's atoms moved further after its cell was relaxed, which leaves a stress of 0.3 GPa in LDA.", "r²SCAN+rVV10": 34.5, "r²SCAN": 32.5, "PBEsol": 34.9, "LDA": 35.2, "HSE06": 28.9}], "agreement": {"margin": 0.6, "all methods": {"on_each_member's_sign": {"agree": 3, "disagree": 0}, "on_each_pair's_order": {"agree": 3, "disagree": 0}}, "r²SCAN against r²SCAN+rVV10": {"on_each_member's_sign": {"agree": 3, "disagree": 0}, "on_each_pair's_order": {"agree": 3, "disagree": 0}, "mean_difference": 14.6, "mean_absolute_difference_as_percent_of_the_mean_size": 31.5, "mean_absolute_difference_in_changes_between_members_as_percent_of_their_mean_size": 98.7}, "PBEsol against r²SCAN+rVV10": {"on_each_member's_sign": {"agree": 3, "disagree": 0}, "on_each_pair's_order": {"agree": 3, "disagree": 0}, "mean_difference": 2.27, "mean_absolute_difference_as_percent_of_the_mean_size": 4.5, "mean_absolute_difference_in_changes_between_members_as_percent_of_their_mean_size": 12.0}, "LDA against r²SCAN+rVV10": {"on_each_member's_sign": {"agree": 3, "disagree": 0}, "on_each_pair's_order": {"agree": 3, "disagree": 0}, "mean_difference": -6.63, "mean_absolute_difference_as_percent_of_the_mean_size": 17.7, "mean_absolute_difference_in_changes_between_members_as_percent_of_their_mean_size": 58.1}, "HSE06 against r²SCAN+rVV10": {"on_each_member's_sign": {"agree": 3, "disagree": 0}, "on_each_pair's_order": {"agree": 3, "disagree": 0}, "mean_difference": -1.8, "mean_absolute_difference_as_percent_of_the_mean_size": 5.8, "mean_absolute_difference_in_changes_between_members_as_percent_of_their_mean_size": 16.2}}}, {"quantity": "the monoclinic phase's mean static permittivity", "methods_and_checks": ["DFT, for one domain at 0 K, from structures that the learned potential PET-MAD proposed. Each functional has its own relaxations. Against measurements, the static permittivity of stress-free cells in r²SCAN+rVV10 had errors of −31 to +145% (8 values) in HfO2 and its alloys and −11 to +27% (6 values) in ZrO2 and its alloys."], "members": [{"member": "n = 0 (Hf32O64)", "r²SCAN+rVV10": 17.3, "r²SCAN": 17.6, "PBEsol": 18.2, "LDA": 17.5, "HSE06": 17.0}, {"member": "n = 1 (Hf29Mo2O64)", "r²SCAN+rVV10": 18.4, "r²SCAN": 18.8, "PBEsol": 19.4, "LDA": 18.5, "HSE06": 18.2}, {"member": "n = 2 (Hf26Mo4O64)", "r²SCAN+rVV10": 19.2, "r²SCAN": 19.6, "PBEsol": 20.3, "LDA": 19.3, "HSE06": 18.9}], "agreement": {"margin": 0.2, "all methods": {"on_each_member's_sign": {"agree": 3, "disagree": 0}, "on_each_pair's_order": {"agree": 3, "disagree": 0}}, "r²SCAN against r²SCAN+rVV10": {"on_each_member's_sign": {"agree": 3, "disagree": 0}, "on_each_pair's_order": {"agree": 3, "disagree": 0}, "mean_difference": 0.367, "mean_absolute_difference_as_percent_of_the_mean_size": 2.0, "mean_absolute_difference_in_changes_between_members_as_percent_of_their_mean_size": 5.3}, "PBEsol against r²SCAN+rVV10": {"on_each_member's_sign": {"agree": 3, "disagree": 0}, "on_each_pair's_order": {"agree": 3, "disagree": 0}, "mean_difference": 1.0, "mean_absolute_difference_as_percent_of_the_mean_size": 5.5, "mean_absolute_difference_in_changes_between_members_as_percent_of_their_mean_size": 10.5}, "LDA against r²SCAN+rVV10": {"on_each_member's_sign": {"agree": 3, "disagree": 0}, "on_each_pair's_order": {"agree": 3, "disagree": 0}, "mean_difference": 0.133, "mean_absolute_difference_as_percent_of_the_mean_size": 0.7, "mean_absolute_difference_in_changes_between_members_as_percent_of_their_mean_size": 5.3}, "HSE06 against r²SCAN+rVV10": {"on_each_member's_sign": {"agree": 3, "disagree": 0}, "on_each_pair's_order": {"agree": 3, "disagree": 0}, "mean_difference": -0.267, "mean_absolute_difference_as_percent_of_the_mean_size": 1.5, "mean_absolute_difference_in_changes_between_members_as_percent_of_their_mean_size": 5.3}}}]}